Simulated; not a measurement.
{"formula": "ZnGeP2", "space_group": "I-42d", "property": "the band gap in LAK, TASK, mTASK or HLE17, semilocal stand-ins for a hybrid", "method": {"name": "a meta-GGA made for gaps, starting from the crystal as relaxed in r²SCAN", "program": "VASP 6.6.1", "settings": {"functional": "TASK"}, "run_in": "TASK", "in_general": "Each meta-GGA is self-consistent on the ground state's structure and magnetic order, without spin–orbit coupling. In our tests against measured gaps, mean errors for s–p semiconductors and wide-gap insulators were: TASK +0.1 and −0.5 eV, mTASK +0.4 and +0.5, LAK −0.2 and −2.4, HLE17 −0.3 and −1.7, and r²SCAN −0.6 and −2.5. All were low for oxides with empty d shells, and TASK averaged −0.7 in oxides and fluorides. VASP gives the levels, and our own scripts find the band edges. Any check in GPAW calls Libxc through a wrapper of our own for LAK and HLE17, and makes some of its PAW files afresh."}, "values": {"band_gap_in_TASK_in_eV": 1.81, "excess_of_the_least_direct_gap_over_the_band_gap_in_TASK_in_eV": 0.34}, "structure": {"cell": {"a": 5.447, "c": 10.73}, "sites": [["Zn", "4a", 0, 0, 0], ["Ge", "4b", 0, 0, 0.5], ["P", "8d", 0.2542, 0.25, 0.125]], "relaxed_in": "r²SCAN", "starting_structure": "a measured one from the Crystallography Open Database"}, "notes_on_the_results": {"notes": ["Band gap in TASK, by VASP, on the structure that r²SCAN gave: 1.81 eV, indirect, from Γ to a point near k = (0.14, 0, 1). The least direct gap is 2.16 eV, at Γ. Here k is in the reciprocal axes of the conventional cell.", "Band gap in r²SCAN itself, by our DFT code in the ground state: 1.43 eV, indirect, from Γ to a point near k = (0.14, 0, 1)."]}, "run_times": {"this_calculation": ["VASP, TASK ground state and band-edge search (8 atoms, 75 k-points): 1.8 min on 16 vCPUs (AMD EPYC)."]}}